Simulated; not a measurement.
{"formula": "Ta2FePtSn2", "space_group": "I-42d", "property": "point defect", "of": {"defect": "Pt vacancy"}, "method": {"name": "r²SCAN supercell at one k-point, searched from several starting structures in PBEsol, corrected for its size, and set against HSE06's band edges", "program": "VASP 6.6.1, with our DFT code for the band edges and the permittivity, and pydefect 0.10.1 for the correction"}, "notes": ["Charges from +2 to −4 were calculated, in a supercell of 60 atoms whose images lie 11.4 Å apart. There, at one mean-value k-point, away from Γ, VASP relaxed 15 defect structures with PBEsol, and then, with r²SCAN, the best at each charge that the defect held. A relaxation stops, often at its first step in the second functional, once it is predicted to gain under 4 meV more in the first or 8 meV in the second, and that gain is counted. One that runs out of steps may have up to 50 meV left. The size correction (after Kumagai and Oba) uses a static permittivity of 31 to 32 by axis.", "The remaining notes are on the crystal's structure and ground state.", "r²SCAN puts the magnetic metals Cr, Fe and Co too low in energy beside many of their compounds, so one that has been made can seem unstable, most of all where that element is among its competing phases.", "In an intermetallic compound, boride, carbide or silicide of a transition metal, the gap in r²SCAN can be too wide as well as too narrow."], "caution": "Some of these results are doubtful; see the notes after them.", "values": {"host_band_gap_eV": 1.4, "stable_charges": [0], "further_charges_may_be_stable": true, "transition_levels": [], "formation_energy_with_fermi_level_at_valence_band_top_eV": {"+2": 3.06, "0": 2.62}, "formation_energy_with_fermi_level_in_mid_gap_eV": 2.62, "growth_for_these_energies": {"favours_the_defect": "most", "chemical_potentials_from_elements_at_0_K_eV": {"Pt": -1.55}, "in_equilibrium_with": ["elemental Sn", "solid Ta₆Fe₇ from the Materials Project", "solid Ta₃Sn from the Materials Project"]}, "opposite_growth": {"chemical_potentials_from_elements_at_0_K_eV": {"Pt": -1.42}, "in_equilibrium_with": ["elemental Sn", "solid Ta₄Pt₅Sn₅ from OQMD", "solid TaFe₂ from the Materials Project"], "adds_to_formation_energy_eV": 0.13}}, "structure": {"cell": {"a": 6.107, "c": 12.094}, "sites": [["Ta", "8d", 0.2348, 0.25, 0.125], ["Fe", "4a", 0, 0, 0], ["Pt", "4b", 0, 0, 0.5], ["Sn", "8d", 0.7638, 0.25, 0.125]], "relaxed_in": "r²SCAN", "starting_structure": "a calculated one from the Open Quantum Materials Database"}, "ground_state": {"method": "r²SCAN", "program": "our DFT code", "energy_above_hull_meV_per_atom": 9, "magnetic_order": "none"}, "notes_on_the_results": {"notes": ["Aligned by the mean electrostatic potential, HSE06's valence-band top lies 0.26 eV below r²SCAN's, and its conduction-band bottom 0.13 eV above r²SCAN's, whose gap is 1.01 eV with the supercell's settings. These values leave out spin–orbit coupling, which narrows the ground state's gap by 0.05 eV. Unless it is said below, a deep level stays put while those edges move, so its depth changes by that edge's shift.", "No positive state was found to be stable in the gap (though the crossing (+2/0) lies only 0.22 eV inside the valence band). At a charge of −2 the electron has a wide orbital made of the band's own states, so that electron's energy is counted from the conduction-band bottom, and moves with it from r²SCAN to HSE06.", "At a charge of 0, its 4 nearest Ta (at first 2.69 Å away) move about 0.05 Å inwards, and its 4 nearest Sn (at first 2.69 Å away) move about 0.2 Å inwards. At a charge of −2, with two unpaired electrons, its 4 nearest Ta (at first 2.69 Å away) move about 0.15 Å inwards, and its 4 nearest Sn (at first 2.69 Å away) move about 0.15 Å inwards.", "At a charge of −2 the defect can capture a hole from the valence-band top, which frees 1.20 eV. Its luminescence isn't settled, since its level (−1/−2) turns on whether one of its orbitals moves with a band edge, which is in doubt, so these numbers are only for information. The atoms then move, by 1.7 amu^½ Å in mass-weighted distance, and give 0.06 eV to phonons, so the emission peaks at 1.15 eV. They relax too little within the cell for the phonons' energy to be told from noise, but by a classical estimate the band is 0.13 eV wide at half its height at 300 K. As it came, that energy is 25 meV, for a Huang–Rhys factor of 2.2, which is only for information. The two states' parabolas cross 6.0 eV up, which is the classical barrier to capture without light. Any error in HSE06's gap passes into these energies. This capture is at the level (−1/−2), 1.20 eV above the valence-band top and 0.20 eV below the conduction-band bottom. That isn't among the levels above, since the state at a charge of −1 misses being stable by 0.00 eV where it comes nearest. In that state, with one unpaired electron, its 4 nearest Ta (at first 2.69 Å away) move about 0.1 Å inwards, and its 4 nearest Sn (at first 2.69 Å away) move about 0.15 Å inwards.", "The spin isn't settled, since with no unpaired electrons the charge of −2 lies only about 0.10 eV higher than with two. This method has missed carriers that trap themselves on low-spin Co in its oxides, so it may miss one on Fe and Pt here, and a level near a band edge may in truth be deeper.", "The energy at a charge of −2 turns on whether one of its orbitals shifts with a band edge from r²SCAN to HSE06, so neither that nor its levels are settled. Whether a charge more negative than 0 is stable isn't known, since that turns on an energy that this method can't give.", "These numbers aren't settled, and are only for information. With the Fermi level at the valence-band top, the formation energy came out at 3.83 eV at a charge of −1, 5.03 eV at −2, 6.55 eV at −3 and 8.08 eV at −4. Counted from the valence-band top, the runs put the level (0/−2) at 1.21 eV.", "At a charge of +2, where it isn't stable, the last carriers may be the band's own, which only so small a cell holds near the defect. Each charge's spin was chosen at a k-point that splits degenerate levels, and in PBEsol unless another came close there, so a higher one may be the true one. HSE06 may make the gap of a non-magnetic compound of Fe far too wide, as it does pyrite's by over 1 eV, so levels may lie nearer one edge or both than is given. The edges' error also passes into the formation energies of charged states, and of those with a shallow or localised carrier.", "The remaining notes are on the crystal's structure and ground state.", "The crystal lies 9 meV per atom above another structure of this formula, one from our own calculations in space group R3m."], "on_the_method": {"known_error": "This sort of defect wasn't checked systematically, but donors' levels deeper than 0.1 eV were 0.4 eV from measured ones on average, and anion vacancies' 0.6 eV; formation energies were 0.5 eV off for Schottky and Frenkel pairs, nearly all in halides, and a like calculation of neutral oxygen vacancies was 0.8 eV off."}}, "run_times": {"this_property": ["Our DFT code, r²SCAN single point (12 atoms, 75 k-points): 12 s on 4 vCPUs (AMD EPYC).", "Our DFT code, HSE06 single point with band energies (12 atoms, 75 k-points, bands at 3 k-points): 88 s on 16 vCPUs (AMD EPYC).", "Our DFT code, r²SCAN single point with band energies (12 atoms, 75 k-points, bands at 4 k-points): 9 s on 4 vCPUs (AMD EPYC).", "Our DFT code, r²SCAN DFPT Γ-point phonons, permittivity and Born charges with their ground state (12 atoms, 5×5×5 k-mesh, further k-points of its own for the field's response): 99 s on 16 vCPUs (AMD EPYC).", "pydefect, finite-size charge corrections, 21 runs: 2 s each on 4 vCPUs, summing to 42 s.", "Its runs, timed or not, include those on the perfect crystal, and any on an element, but not those behind its hull of competing phases."]}}